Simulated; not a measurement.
{"formula": "LiScUSe4", "space_group": "Imma", "property": "effective masses", "method": {"name": "r²SCAN+rVV10 without spin–orbit coupling or phonons, as the bare bands' conductivity masses, averaged over each edge's carriers at 300 K", "program": "The DFT code and BoltzTraP2 26.3.1"}, "notes": ["A carrier's mass is the harmonic mean over directions.", "The distance to the next band is the least at one k-point, among the states within 0.1 eV of the edge.", "The masses are averaged over magnetic domains.", "The moments are held in their order, which a real crystal may have lost at 300 K. Another order, even of nearly the same energy, can halve or double a heavy mass.", "In reality an actinide's 5f bands are much changed by spin–orbit coupling and by correlation, which are left out, so the figures for any edge that is made of them are only a rough guide.", "The remaining notes are on the crystal's structure and ground state.", "A partly filled 5f shell has several states in r²SCAN, and a calculation can end in one that is up to 0.1 eV per atom above the lowest, with another gap and another ranking of the magnetic orders.", "The ground state's moments on uranium are the spins alone, without the orbital moments that spin–orbit coupling brings. The real moments on uranium, and their order, may be quite different, or they may vanish.", "r²SCAN puts the filled 5f levels of uranium too high and the empty ones too low, so the real gap may be much wider than r²SCAN's.", "The ground state's band edges weren't searched for again with spin–orbit coupling, so its gap with that may be too wide. The ground state's two gaps alone don't show whether spin–orbit coupling has inverted the bands.", "With spin–orbit coupling a gap in r²SCAN+rVV10 is usually too narrow, unless the bands are inverted, so it needn't be nearer the real one than the gap without.", "r²SCAN+rVV10 can choose the wrong magnetic order, or give one to a crystal that really has none."], "caution": "Some of these results are doubtful; see the notes after them.", "structure": {"cell": {"a": 7.827, "b": 8.403, "c": 11.197}, "sites": [["Li", "4e", 0, 0.25, 0.6398], ["Sc", "4c", 0.25, 0.25, 0.25], ["U", "4a", 0, 0, 0], ["Se", "8h", 0, 0.0255, 0.2507], ["Se", "8i", 0.245, 0.25, 0.0073]], "relaxed_in": "r²SCAN+rVV10", "starting_structure": "a calculated one from the Alexandria database"}, "values": {"electron_mass_mₑ": 5.1, "electron_masses_by_direction_mₑ": {"along c": 3.8, "along b": 5.4, "along a": 7.2}, "electron_density_of_states_mass_mₑ": 7.2, "effective_density_of_conduction_states_at_300_K_per_cm3": 4.8e+20, "distance_to_the_next_conduction_band_of_its_spin_eV": 0.0, "hole_mass_mₑ": 2.1, "hole_masses_by_direction_mₑ": {"along b": 0.88, "along c": 5.6, "along a": 11}, "hole_density_of_states_mass_mₑ": 2.6, "effective_density_of_valence_states_at_300_K_per_cm3": 1e+20, "distance_to_the_next_valence_band_of_its_spin_eV": 0.13}, "ground_state": {"method": "r²SCAN+rVV10", "program": "dft", "energy_above_hull_meV_per_atom": 34, "magnetic_order": "antiferromagnetic"}, "notes_on_the_results": {"notes": ["Spin–orbit coupling, which is left out, takes much of r²SCAN+rVV10's gap, so the real masses may be far from these, and even several times lighter.", "HSE06 puts a band edge in another valley, so the masses may differ from these.", "The gap of these bands, 0.54 eV, is well under HSE06's, 2.07, so their edges may be other states than the real ones, or have other shapes.", "The magnetic cell is twice as large as the crystal's primitive cell. That folds the bands, so the next band can be the same one, brought from another wavevector."], "on_the_method": {"known_error": "We have no test on magnets or on bands as narrow as its electrons', whose masses depend strongly on the functional, and whose real carriers often hop as small polarons."}}, "run_times": {"this_property": ["r²SCAN+rVV10 single point with band energies, 5 runs (28 atoms, 144 k-points, spin-polarised): from 2.9 min (bands at 24 k-points) to 16 min (bands at 320 k-points) on 16 vCPUs, summing to 41 min.", "BoltzTraP2, band interpolation and Boltzmann transport (28 atoms, 16 bands, 331 irreducible k-points): 5 s on 4 vCPUs (Intel Xeon).", "Together these used 11 vCPU-hours."]}}